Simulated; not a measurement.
{"formula": "Mg3CdTe4", "space_group": "P-43m", "property": "a dopant's or impurity's charge states, levels and formation energy", "of": {"defect": "C on Mg's site"}, "series": ["Guests on Mg's site in Mg3CdTe4 (P-43m)", "C on Mg's site in different crystals"], "results": {"r²SCAN+rVV10": {"method": {"name": "r²SCAN+rVV10 supercell at one k-point, searched from several starting structures in PBEsol, corrected for its size, and set against HSE06's band edges, with the energies of the states that are stable or nearly so from a larger supercell of 96 atoms", "program": "VASP 6.6.1 for the supercells and the alignment of the band edges, and our DFT code for the host's permittivities, gap in HSE06 and competing phases, with our own scripts for the search, the relaxations and the size correction", "known_error": "As it's run here, against 16 measured levels of s and p elements on a site (12 in Si or Ge), this method was 0.09 eV off on average, or 7% of the gap (34% at worst), where guessing mid-gap is 31% off. That passed our mark. It gave no value for 2 more. The tests of the method as it's run here weren't blind: the calculation, and our rules for which values count, were refined after results on those cases had been seen, though nothing was fitted to them. Formation energies were checked only for 8 interstitial 3d metals in Si, and were 0.43 eV (16%) from measured ones on average, and mostly too low.", "formation_energies": "They are VASP's, all raised by 0.03 eV, which is our DFT code's difference from it on single points at a charge of 0, each with its own elements. That is because VASP's PAW files here are lighter."}, "values": {"host_band_gap_in_HSE06_eV": 2.75, "stable_charges": [2, 1, 0, -1, -2, -3], "transition_levels": [{"charges": "+2/+1", "above_valence_band_eV": 0.52, "below_conduction_band_eV": 2.23}, {"charges": "+1/0", "above_valence_band_eV": 0.99, "below_conduction_band_eV": 1.76}, {"charges": "0/-1", "above_valence_band_eV": 2.23, "below_conduction_band_eV": 0.52}, {"charges": "-1/-2", "above_valence_band_eV": 2.35, "below_conduction_band_eV": 0.41}, {"charges": "-2/-3", "above_valence_band_eV": 2.73, "below_conduction_band_eV": 0.03}], "formation_energy_with_fermi_level_at_valence_band_top_eV": {"+2": 3.62, "+1": 4.14, "0": 5.13, "-1": 7.37, "-2": 9.72, "-3": 12.44, "-4": 15.83}, "formation_energy_with_fermi_level_in_mid_gap_eV": 5.13, "growth_for_these_energies": {"favours_the_defect": "most", "chemical_potentials_from_elements_at_0_K_eV": {"C": 0.0, "Mg": -1.96}, "in_equilibrium_with": ["elemental C", "solid MgTe₂ from the Materials Project", "solid MgTe from the Materials Project"]}, "unpaired_electrons": {"+2": 0, "+1": 1, "0": 0, "-1": 1, "-2": 0, "-3": 1}}, "bader_charges": {"method": "Bader's partition of r²SCAN+rVV10's density in our DFT code, on VASP's structures and spins, in units of e. They are usually much smaller than formal charges.", "by_the_cell's_charge": {"+2": {"guest": -0.82, "atom_that_it_replaces": 1.6, "nearest_neighbours": [{"element": "Te", "count": 4, "mean_charge": -0.46, "in_the_perfect_crystal": -1.36}]}, "+1": {"guest": -0.65, "atom_that_it_replaces": 1.6, "nearest_neighbours": [{"element": "Te", "count": 4, "mean_charge": -0.64, "in_the_perfect_crystal": -1.36}]}, "0": {"guest": -0.45, "atom_that_it_replaces": 1.6, "nearest_neighbours": [{"element": "Te", "count": 4, "mean_charge": -0.83, "in_the_perfect_crystal": -1.36}]}, "−1": {"guest": -1.1, "atom_that_it_replaces": 1.6, "nearest_neighbours": [{"element": "Mg", "count": 2, "mean_charge": 1.62, "in_the_perfect_crystal": 1.6}, {"element": "Te", "count": 2, "mean_charge": -0.53, "in_the_perfect_crystal": -1.36}]}, "−2": {"guest": -1.41, "atom_that_it_replaces": 1.6, "nearest_neighbours": [{"element": "Mg", "count": 2, "mean_charge": 1.62, "in_the_perfect_crystal": 1.6}, {"element": "Te", "count": 2, "mean_charge": -0.63, "in_the_perfect_crystal": -1.36}]}, "−3": {"guest": -1.59, "atom_that_it_replaces": 1.6, "nearest_neighbours": [{"element": "Mg", "count": 2, "mean_charge": 1.6, "in_the_perfect_crystal": 1.6}, {"element": "Te", "count": 1, "mean_charge": -0.29, "in_the_perfect_crystal": -1.36}]}}}, "second_code": {"method": "Our DFT code repeated the stable states in r²SCAN+rVV10 as single points on VASP's structures and spins, with its own PAW files and its own energies of the elements. It then searched each for a lower electronic state, with the spin free and the atoms held. The structures, the band edges, any change in a larger supercell and any hydrogen-like estimate are taken from the first calculation, so those aren't checked.", "levels_above_valence_band": {"(+2/+1)": {"VASP_eV": 0.52, "dft_eV": 0.54, "difference_as_percent_of_the_gap": 0.5}, "(+1/0)": {"VASP_eV": 0.99, "dft_eV": 1.01, "difference_as_percent_of_the_gap": 0.5}, "(0/−1)": {"VASP_eV": 2.23, "dft_eV": 2.23, "difference_as_percent_of_the_gap": -0.3}, "(−1/−2)": {"VASP_eV": 2.35, "dft_eV": 2.34, "difference_as_percent_of_the_gap": -0.2}, "(−2/−3)": {"VASP_eV": 2.73, "dft_eV": 2.75, "difference_as_percent_of_the_gap": 0.8}}, "formation_energy_from_the_elements_in_mid_gap": {"VASP_eV": 7.07, "dft_eV": 7.1, "difference_as_percent": 0.5}, "search_by_charge": {"+2": "It found no state more than 0.05 eV lower.", "+1": "It found no state more than 0.05 eV lower.", "0": "It found no state more than 0.05 eV lower.", "−1": "It found no state more than 0.05 eV lower.", "−2": "It found no state more than 0.05 eV lower.", "−3": "It found no state more than 0.05 eV lower."}}, "g0w0": {"method": "Our DFT code ran G₀W₀ from r²SCAN, without spin–orbit coupling, on the host's own cell, with a k-mesh of 3×3×3, and on the defect's closed shells, with the supercell's 48 sites and one k-point. A closed shell's quasiparticle gives the level with the atoms held, and our own code corrects that for the cell's size, taking its charge as a point. VASP's energy of the relaxation that follows is added where an electron leaves, and subtracted where one arrives. A level that takes several electrons at once is the mean of its steps. These levels weren't converged in the cell's size or checked against measurements, and a d or f level can depend strongly on the functional from which G₀W₀ starts.", "host's_gap_eV": 3.29, "levels": {"(+2/+1)": {"r²SCAN+rVV10's_level_as_percent_of_HSE06's_gap": 19, "G₀W₀'s_level_above_its_valence_band_eV": 0.94, "as_percent_of_its_gap": 28, "steps": [{"from_charge": 2, "to_charge": 1, "G₀W₀'s_level_with_the_atoms_held_eV": 1.32, "r²SCAN+rVV10's_relaxation_energy_eV": 0.34, "change_in_a_larger_supercell_eV": -0.05}]}, "(+1/0)": {"r²SCAN+rVV10's_level_as_percent_of_HSE06's_gap": 36, "G₀W₀'s_level_above_its_valence_band_eV": 1.3, "as_percent_of_its_gap": 39, "steps": [{"from_charge": 0, "to_charge": 1, "G₀W₀'s_level_with_the_atoms_held_eV": 1.06, "r²SCAN+rVV10's_relaxation_energy_eV": 0.26, "change_in_a_larger_supercell_eV": -0.03}]}, "(0/−1)": {"r²SCAN+rVV10's_level_as_percent_of_HSE06's_gap": 81, "G₀W₀'s_level_above_its_valence_band_eV": 2.69, "as_percent_of_its_gap": 82, "steps": [{"from_charge": 0, "to_charge": -1, "G₀W₀'s_level_with_the_atoms_held_eV": 3.58, "r²SCAN+rVV10's_relaxation_energy_eV": 0.98, "change_in_a_larger_supercell_eV": 0.09}]}, "(−1/−2)": {"r²SCAN+rVV10's_level_as_percent_of_HSE06's_gap": 85, "G₀W₀'s_level_above_its_valence_band_eV": 2.69, "as_percent_of_its_gap": 82, "steps": [{"from_charge": -2, "to_charge": -1, "G₀W₀'s_level_with_the_atoms_held_eV": 2.29, "r²SCAN+rVV10's_relaxation_energy_eV": 0.44, "change_in_a_larger_supercell_eV": -0.05}]}, "(−2/−3)": {"r²SCAN+rVV10's_level_as_percent_of_HSE06's_gap": 99, "G₀W₀'s_level_above_its_valence_band_eV": 3.3, "as_percent_of_its_gap": 100, "steps": [{"from_charge": -2, "to_charge": -3, "G₀W₀'s_level_with_the_atoms_held_eV": 4.38, "r²SCAN+rVV10's_relaxation_energy_eV": 1.11, "further_fall_to_the_orientation_as_found_eV": 0.14, "note": "That relaxation is to the final state as relaxed again from its copy nearest the initial structure. The further fall is probably an artefact of this supercell and its k-point. It enters the level as a relaxation does, since the larger supercell's change counts from the orientation as found.", "change_in_a_larger_supercell_eV": 0.17}]}}}}, "HSE06": {"method": {"name": "HSE06 supercell at one k-point, with the atoms relaxed from where r²SCAN+rVV10 left them after a search in PBEsol, and corrected for its size, with r²SCAN+rVV10's changes of energy in a larger supercell of 96 atoms", "program": "Our DFT code, after the semilocal runs in VASP 6.6.1, with our own scripts for the search, the relaxations and the size correction", "known_error": "As it's run here, against 18 measured levels of s and p elements on a site (13 in Si or Ge), this method was 0.08 eV off on average, or 9% of the gap (36% at worst), and mostly too high, where guessing mid-gap is 32% off. That passed our mark. The tests of the method as it's run here weren't blind: the calculation, and our rules for which values count, were refined after results on those cases had been seen, though nothing was fitted to them."}, "values": {"host_band_gap_eV": 2.75, "stable_charges": [2, 1, 0, -1, -2, -3], "transition_levels": [{"charges": "+2/+1", "above_valence_band_eV": 0.7, "below_conduction_band_eV": 2.05}, {"charges": "+1/0", "above_valence_band_eV": 1.08, "below_conduction_band_eV": 1.67}, {"charges": "0/-1", "above_valence_band_eV": 2.09, "below_conduction_band_eV": 0.66}, {"charges": "-1/-2", "above_valence_band_eV": 2.36, "below_conduction_band_eV": 0.4}, {"charges": "-2/-3", "above_valence_band_eV": 2.74, "below_conduction_band_eV": 0.01}], "capture_of_a_carrier": {"charge_before": 1, "captures": "electron", "zero_phonon_line_eV": 1.67, "relaxation_energy_eV": 0.34, "mean_phonon_energy_meV": 21, "huang_rhys_factor": 16.4, "classical_barrier_to_nonradiative_capture_eV": 1.3, "emission_peak_if_radiative_eV": 1.33, "emission_width_at_300_K_eV": 0.32}}}, "DD-RSH-CAM": {"method": {"name": "DD-RSH-CAM supercell at one k-point, with the atoms relaxed from where r²SCAN+rVV10 left them after a search in PBEsol, and corrected for its size, with r²SCAN+rVV10's changes of energy in a larger supercell of 96 atoms", "program": "Our DFT code, after the semilocal runs in VASP 6.6.1, with our own scripts for the search, the relaxations and the size correction", "known_error": "As it's run here, against 16 measured levels of s and p elements on a site (13 in Si or Ge), this method was 0.10 eV off on average, or 10% of the gap (42% at worst), and mostly too high, where guessing mid-gap is 31% off. That passed our mark. It gave no value for 2 more. The tests of the method as it's run here weren't blind: the calculation, and our rules for which values count, were refined after results on those cases had been seen, though nothing was fitted to them."}, "values": {"host_band_gap_eV": 3.36, "stable_charges": [2, 1, 0, -1, -2, -3], "transition_levels": [{"charges": "+2/+1", "above_valence_band_eV": 0.95, "below_conduction_band_eV": 2.41}, {"charges": "+1/0", "above_valence_band_eV": 1.35, "below_conduction_band_eV": 2.01}, {"charges": "0/-1", "above_valence_band_eV": 2.39, "below_conduction_band_eV": 0.97}, {"charges": "-1/-2", "above_valence_band_eV": 2.77, "below_conduction_band_eV": 0.59}, {"charges": "-2/-3", "above_valence_band_eV": 3.02, "below_conduction_band_eV": 0.34}], "capture_of_a_carrier": {"charge_before": 1, "captures": "electron", "zero_phonon_line_eV": 2.01, "relaxation_energy_eV": 0.37, "mean_phonon_energy_meV": 22, "huang_rhys_factor": 16.7, "classical_barrier_to_nonradiative_capture_eV": 1.84, "emission_peak_if_radiative_eV": 1.64, "emission_width_at_300_K_eV": 0.33}}}}, "formation_energy_from_the_elements_in_mid_gap": {"about": "The guest comes from its element at 0 K, and any atom that it replaces returns to its own, so no compound limits their chemical potentials. The Fermi level is in the middle of HSE06's gap, and each method has its own lowest charge there. The elements have r²SCAN's structures and magnetic orders in each method, but for weak moments and moves worth under 0.05 eV, and any change that r²SCAN found in a larger supercell is added in each. Unless it's noted otherwise, the r²SCAN and rev-vdW-DF2 values are VASP's, shifted by our DFT code's difference from it on single points in r²SCAN. The HSE06 value comes from the same code and supercells as its levels, with no dispersion forces. The rev-vdW-DF2 value comes from single points in VASP on r²SCAN's structures and spins, at each charge within 0.5 eV of the lowest in r²SCAN. HSE06's and rev-vdW-DF2's formation energies haven't been checked against measurements.", "r²SCAN+rVV10": {"program": "VASP, shifted towards our DFT code", "charge": 0, "energy_eV": 7.1}, "HSE06": {"program": "our DFT code", "charge": 0, "energy_eV": 7.35, "by_charge_with_fermi_level_at_valence_band_top_eV": {"+2": 5.57, "+1": 6.27, "0": 7.35, "−1": 9.44, "−2": 11.8, "−3": 14.54}}, "rev-vdW-DF2": {"program": "VASP, shifted towards our DFT code", "charge": 0, "energy_eV": 6.47}, "agreement": {"on_the_sign": "they agree", "spread_eV": 0.88, "spread_as_percent_of_the_mean_size": 13}}, "explaining_quantities": {"about": "These are for the first supercell, and the charges that came out stable, except those whose energy is only an estimate. Each functional relaxes from the last one's structure, and stops once it's predicted to gain under 8 meV more (16 in r²SCAN, after its first step), so distances may be a few hundredths of an Å off its own minimum, or still the last one's. One k-point can split bonds that should be equal, by as much as 6% for a soft centre in a narrow gap, and so a splitting of that size doesn't show a real distortion. A guest's move off its site may be false too. Orbitals are Kohn–Sham ones at the supercell's one k-point, which misses the band edges, and count from that functional's own valence-band top with no correction for the cell's charge, so they aren't transition levels. The nearest atoms needn't all be bonded.", "host_band_edges_on_r²SCAN+rVV10's_structure_with_the_mean_potentials_aligned": {"r²SCAN+rVV10": {"valence_band_top_eV": 0.0, "conduction_band_bottom_eV": 2.4}, "HSE06": {"valence_band_top_eV": -0.29, "conduction_band_bottom_eV": 2.46}}, "host_static_permittivity_in_r²SCAN_principal_values": [7.9, 7.9, 7.9], "r²SCAN+rVV10": {"moments_and_shares": "within VASP's atomic spheres", "nearest_atoms_of_the_replaced_atom_Å": {"Te": [2.78, 2.79, 2.78, 2.79]}, "by_charge": {"+2": {"nearest_atoms_Å": {"Te": [2.26, 2.26, 2.26, 2.27]}, "guest_off_its_site_Å": 0.05, "largest_move_of_a_host_atom_Å": 0.55, "the_cell's_moment_μB": 0, "highest_filled_orbital": {"eV": -0.28, "percent_on_the_guest": 0}, "lowest_empty_orbital": {"eV": 0.9, "percent_on_the_guest": 24}}, "+1": {"no_atom_moved_in_this_functional": true, "nearest_atoms_Å": {"Te": [2.33, 2.33, 2.33, 2.34]}, "guest_off_its_site_Å": 0.03, "largest_move_of_a_host_atom_Å": 0.47, "the_cell's_moment_μB": 1, "moment_on_the_guest_μB": 0.14, "highest_filled_orbital": {"eV": 0.68, "percent_on_the_guest": 23}, "lowest_empty_orbital": {"eV": 1.09, "percent_on_the_guest": 24}}, "0": {"nearest_atoms_Å": {"Te": [2.44, 2.45, 2.45, 2.45]}, "guest_off_its_site_Å": 0.01, "largest_move_of_a_host_atom_Å": 0.34, "the_cell's_moment_μB": 0, "highest_filled_orbital": {"eV": 0.83, "percent_on_the_guest": 21}, "lowest_empty_orbital": {"eV": 2.6, "percent_on_the_guest": 33}}, "-1": {"nearest_atoms_Å": {"Te": [2.16, 2.22], "Mg": [2.29, 2.45]}, "guest_off_its_site_Å": 1.98, "largest_move_of_a_host_atom_Å": 1.5, "the_cell's_moment_μB": 1, "moment_on_the_guest_μB": 0.39, "highest_filled_orbital": {"eV": 0.68, "percent_on_the_guest": 21}, "lowest_empty_orbital": {"eV": 2.11, "percent_on_the_guest": 50}}, "-2": {"nearest_atoms_Å": {"Mg": [2.18, 2.19], "Te": [2.18, 2.22]}, "guest_off_its_site_Å": 2.13, "largest_move_of_a_host_atom_Å": 1.67, "the_cell's_moment_μB": 0, "highest_filled_orbital": {"eV": 1.38, "percent_on_the_guest": 48}, "lowest_empty_orbital": {"eV": 2.67, "percent_on_the_guest": 31}}, "-3": {"nearest_atoms_Å": {"Mg": [2.05, 2.11], "Te": [2.06, 3.39]}, "guest_off_its_site_Å": 2.74, "largest_move_of_a_host_atom_Å": 1.96, "the_cell's_moment_μB": 1, "moment_on_the_guest_μB": 0.38, "highest_filled_orbital": {"eV": 1.7, "percent_on_the_guest": 41}, "lowest_empty_orbital": {"eV": 3.08, "percent_on_the_guest": 27}}}}, "HSE06": {"moments_and_shares": "Hirshfeld's and Voronoi's, in our DFT code", "nearest_atoms_of_the_replaced_atom_Å": {"Te": [2.78, 2.79, 2.78, 2.79]}, "by_charge": {"+2": {"nearest_atoms_Å": {"Te": [2.25, 2.25, 2.25, 2.25]}, "guest_off_its_site_Å": 0.06, "largest_move_of_a_host_atom_Å": 0.57, "the_cell's_moment_μB": 0, "highest_filled_orbital": {"eV": -0.31, "percent_on_the_guest": 0}, "lowest_empty_orbital": {"eV": 1.53, "percent_on_the_guest": 16}}, "+1": {"no_atom_moved_in_this_functional": true, "nearest_atoms_Å": {"Te": [2.33, 2.33, 2.33, 2.34]}, "guest_off_its_site_Å": 0.03, "largest_move_of_a_host_atom_Å": 0.47, "the_cell's_moment_μB": 1, "moment_on_the_guest_μB": 0.12, "highest_filled_orbital": {"eV": 0.86, "percent_on_the_guest": 16}, "lowest_empty_orbital": {"eV": 1.59, "percent_on_the_guest": 16}}, "0": {"no_atom_moved_in_this_functional": true, "nearest_atoms_Å": {"Te": [2.44, 2.45, 2.45, 2.45]}, "guest_off_its_site_Å": 0.01, "largest_move_of_a_host_atom_Å": 0.34, "the_cell's_moment_μB": 0, "highest_filled_orbital": {"eV": 0.94, "percent_on_the_guest": 15}, "lowest_empty_orbital": {"eV": 3.07, "percent_on_the_guest": 25}}, "-1": {"nearest_atoms_Å": {"Te": [2.15, 2.15], "Mg": [2.19, 3.13]}, "guest_off_its_site_Å": 1.83, "largest_move_of_a_host_atom_Å": 1.57, "the_cell's_moment_μB": 1, "moment_on_the_guest_μB": 0.64, "highest_filled_orbital": {"eV": 0.79, "percent_on_the_guest": 24}, "lowest_empty_orbital": {"eV": 2.88, "percent_on_the_guest": 44}}, "-2": {"nearest_atoms_Å": {"Mg": [2.18, 2.19], "Te": [2.19, 2.21]}, "guest_off_its_site_Å": 2.13, "largest_move_of_a_host_atom_Å": 1.68, "the_cell's_moment_μB": 0, "highest_filled_orbital": {"eV": 1.29, "percent_on_the_guest": 41}, "lowest_empty_orbital": {"eV": 3.13, "percent_on_the_guest": 18}}, "-3": {"nearest_atoms_Å": {"Mg": [2.05, 2.11], "Te": [2.06, 3.4]}, "guest_off_its_site_Å": 2.74, "largest_move_of_a_host_atom_Å": 1.96, "the_cell's_moment_μB": 1, "moment_on_the_guest_μB": 0.64, "highest_filled_orbital": {"eV": 1.61, "percent_on_the_guest": 37}, "lowest_empty_orbital": {"eV": 3.53, "percent_on_the_guest": 25}}}}, "DD-RSH-CAM": {"moments_and_shares": "Hirshfeld's and Voronoi's, in our DFT code", "nearest_atoms_of_the_replaced_atom_Å": {"Te": [2.78, 2.78, 2.78, 2.78]}, "by_charge": {"+2": {"nearest_atoms_Å": {"Te": [2.24, 2.24, 2.24, 2.24]}, "guest_off_its_site_Å": 0.06, "largest_move_of_a_host_atom_Å": 0.58, "the_cell's_moment_μB": 0, "highest_filled_orbital": {"eV": -0.32, "percent_on_the_guest": 0}, "lowest_empty_orbital": {"eV": 2.02, "percent_on_the_guest": 16}}, "+1": {"nearest_atoms_Å": {"Te": [2.32, 2.32, 2.33, 2.33]}, "guest_off_its_site_Å": 0.03, "largest_move_of_a_host_atom_Å": 0.47, "the_cell's_moment_μB": 1, "moment_on_the_guest_μB": 0.12, "highest_filled_orbital": {"eV": 0.89, "percent_on_the_guest": 15}, "lowest_empty_orbital": {"eV": 2.11, "percent_on_the_guest": 15}}, "0": {"no_atom_moved_in_this_functional": true, "nearest_atoms_Å": {"Te": [2.44, 2.45, 2.45, 2.45]}, "guest_off_its_site_Å": 0.01, "largest_move_of_a_host_atom_Å": 0.34, "the_cell's_moment_μB": 0, "highest_filled_orbital": {"eV": 0.94, "percent_on_the_guest": 14}, "lowest_empty_orbital": {"eV": 3.68, "percent_on_the_guest": 24}}, "-1": {"nearest_atoms_Å": {"Te": [2.15, 2.15], "Mg": [2.2, 3.19]}, "guest_off_its_site_Å": 1.82, "largest_move_of_a_host_atom_Å": 1.54, "the_cell's_moment_μB": 1, "moment_on_the_guest_μB": 0.67, "highest_filled_orbital": {"eV": 0.76, "percent_on_the_guest": 15}, "lowest_empty_orbital": {"eV": 3.54, "percent_on_the_guest": 18}}, "-2": {"nearest_atoms_Å": {"Mg": [2.18, 2.19], "Te": [2.18, 2.21]}, "guest_off_its_site_Å": 2.14, "largest_move_of_a_host_atom_Å": 1.67, "the_cell's_moment_μB": 0, "highest_filled_orbital": {"eV": 1.27, "percent_on_the_guest": 39}, "lowest_empty_orbital": {"eV": 3.7, "percent_on_the_guest": 17}}, "-3": {"nearest_atoms_Å": {"Mg": [2.05, 2.11], "Te": [2.06, 3.39]}, "guest_off_its_site_Å": 2.74, "largest_move_of_a_host_atom_Å": 1.96, "the_cell's_moment_μB": 1, "moment_on_the_guest_μB": 0.67, "highest_filled_orbital": {"eV": 1.67, "percent_on_the_guest": 36}, "lowest_empty_orbital": {"eV": 4.19, "percent_on_the_guest": 18}}}}}, "structure": {"host": {"relaxed_in": "r²SCAN+rVV10", "relaxed_by": "our DFT code", "cell": {"a": 6.458}, "sites": [["Mg", "3c", 0, 0.5, 0.5], ["Cd", "1a", 0, 0, 0], ["Te", "4e", 0.2529, 0.2529, 0.2529]], "starting_structure": "an ordered model of a disordered alloy, made by putting other elements into a structure from the Materials Project or the Crystallography Open Database and relaxing it with the learned potential PET-OMat"}, "defect_in_r²SCAN+rVV10": {"supercell_vectors_Å": [[6.458, -6.458, 6.458], [6.458, -6.458, -6.458], [6.458, 12.917, 0.0]], "the_16_nearest_atoms_from_the_guest_by_charge_Å": {"+2": [["Te", 1.31, 1.3, 1.31], ["Te", -1.3, 1.32, -1.3], ["Te", -1.3, -1.3, 1.32], ["Te", 1.31, -1.31, -1.3], ["Mg", -3.15, -0.12, -3.16], ["Mg", 3.16, 0.11, -3.16], ["Mg", 3.19, -0.12, 3.14], ["Mg", -3.19, 0.12, 3.14], ["Cd", -0.11, 3.2, 3.14], ["Mg", -3.19, -3.16, -0.12], ["Cd", 0.11, -3.21, 3.14], ["Cd", -0.13, -3.17, -3.18], ["Cd", 0.15, 3.17, -3.19], ["Mg", 3.2, 3.16, -0.12], ["Mg", 3.17, -3.2, 0.1], ["Mg", -3.16, 3.21, 0.1]], "+1": [["Te", -1.35, -1.34, 1.34], ["Te", 1.37, 1.33, 1.34], ["Te", -1.37, 1.34, -1.33], ["Te", 1.37, -1.35, -1.33], ["Cd", -0.07, 3.15, 3.12], ["Mg", -3.16, 0.07, 3.13], ["Cd", 0.07, 3.14, -3.15], ["Mg", -3.16, -3.14, -0.07], ["Mg", 3.15, 0.05, -3.15], ["Cd", -0.06, -3.15, -3.15], ["Mg", -3.15, -0.05, -3.16], ["Cd", 0.08, -3.17, 3.13], ["Mg", 3.17, 3.14, -0.07], ["Mg", 3.18, -0.08, 3.13], ["Mg", -3.15, 3.18, 0.05], ["Mg", 3.16, -3.18, 0.05]], "0": [["Te", 1.43, 1.39, 1.4], ["Te", -1.43, 1.41, -1.4], ["Te", -1.43, -1.4, 1.41], ["Te", 1.44, -1.41, -1.4], ["Cd", -0.02, 3.15, 3.13], ["Mg", -3.15, -3.15, -0.01], ["Mg", 3.16, -0.04, 3.14], ["Mg", -3.15, 0.02, 3.15], ["Cd", 0.03, -3.16, 3.14], ["Mg", -3.15, -0.01, -3.16], ["Mg", 3.16, 3.15, -0.01], ["Cd", 0.01, 3.15, -3.16], ["Cd", 0.01, -3.16, -3.15], ["Mg", 3.16, 0.0, -3.16], ["Mg", -3.15, 3.17, 0.01], ["Mg", 3.16, -3.18, 0.01]], "-1": [["Te", 0.22, -0.09, 2.15], ["Te", -2.1, 0.11, -0.71], ["Mg", 1.31, -1.02, -1.58], ["Mg", 1.84, 1.54, 0.49], ["Cd", -1.05, 1.86, -2.72], ["Te", 0.4, -3.4, -0.68], ["Te", 0.54, 3.48, -1.01], ["Te", 3.78, 0.08, -0.89], ["Te", 0.62, 0.04, -4.12], ["Cd", -1.28, 1.81, 3.81], ["Mg", -4.01, 1.73, 0.77], ["Te", -2.52, -3.12, 2.15], ["Mg", 2.16, -1.62, 3.74], ["Mg", -3.94, -1.71, -2.44], ["Mg", -1.16, 4.9, 0.7], ["Te", -2.88, 3.58, 2.43]], "-2": [["Mg", 1.15, -1.21, -1.41], ["Te", 0.19, -0.39, 2.14], ["Mg", 1.56, 1.48, 0.43], ["Te", -2.11, -0.02, -0.69], ["Cd", -1.09, 1.73, -2.69], ["Te", 0.41, 3.5, -1.05], ["Te", 3.65, 0.0, -0.85], ["Te", 0.38, -3.71, -0.69], ["Te", 0.58, -0.14, -4.06], ["Cd", -1.14, 1.59, 3.68], ["Mg", -4.0, 1.56, 0.76], ["Mg", 2.08, -1.8, 3.74], ["Te", -2.57, -3.37, 2.15], ["Mg", -3.88, -1.85, -2.33], ["Mg", -1.3, 4.8, 0.73], ["Te", -2.9, 3.37, 2.47]], "-3": [["Mg", 1.29, 0.2, -1.59], ["Te", -1.08, -1.6, 0.73], ["Mg", 0.05, 1.86, 1.01], ["Te", 2.87, 1.8, 0.15], ["Te", -0.47, 1.77, -3.21], ["Mg", 0.93, -3.15, 1.8], ["Te", -3.57, 1.58, 0.23], ["Te", -0.73, 1.43, 3.59], ["Cd", -1.95, -3.22, -1.33], ["Cd", -2.27, 3.3, -1.55], ["Te", 2.75, -1.59, -3.11], ["Te", 2.62, -1.45, 3.29], ["Mg", 4.34, 0.14, 1.76], ["Te", -0.46, 4.67, 0.2], ["Te", -3.66, -1.58, -3.04], ["Mg", -2.1, 0.07, -4.68]]}}}, "notes": {"on all the methods": ["Charges from +2 to −4 were calculated, in a supercell of 48 atoms whose images lie 11.2 Å apart. There, at one mean-value k-point, away from Γ, VASP relaxed 87 defect structures with PBEsol, and then, with r²SCAN+rVV10, the best at each charge that the defect held. A relaxation stops, often at its first step in the second functional, once it is predicted to gain under 4 meV more in the first or 8 meV in the second (16 after its first step), and that gain is counted. One that runs out of steps may have up to 50 meV left. The size correction (after Kumagai and Oba) uses a static permittivity of 7.9. Of the structures in PBEsol, 48 began from random distortions, at charges of +2, +1, 0, −1, −2 and −3. Where PBEsol left other forms near the best there, the lowest few were relaxed in r²SCAN+rVV10 too. Last, ten in PBEsol began from the best structure of a nearby charge. That stage, with its finds carried to nearby charges, lowered the first supercell's own state by 0.24 eV at −3 and 1.41 eV at −4. Since the first supercell's size can decide between close structures, one more of them, at a charge of −2, was relaxed in r²SCAN+rVV10 in a larger one too. No clearly lower state came of that.", "Only the nearest neighbours are listed, so longer bonds may be left out.", "Every value leaves out spin–orbit coupling, which in r²SCAN+rVV10 narrows the host's gap by 0.26 eV (11%).", "The host was relaxed with its symmetry kept. On a coarser k-mesh that both codes took, VASP's gap with the supercell's PAW files differs from our DFT code's in HSE06 by −0.081 eV (−3.0%), and in DD-RSH-CAM by −0.085 eV (−2.5%). The conduction-band bottom is set by our DFT code's gap, so depths below it from VASP's cells would change by as much against VASP's own.", "DD-RSH-CAM's share of exact exchange comes from the electronic permittivity in r²SCAN, and wasn't made self-consistent. Fitted to the screening in the random-phase approximation on r²SCAN's bands, its inverse range is 1.11 Å⁻¹.", "The search can still miss a lower structure. In 91 settled defects of a random sample, twelve further random starting structures at each charge that they held lowered the least energy at some Fermi level by over 0.1 eV in 11, in r²SCAN's first supercell. The median of those falls was 0.4 eV (17% of the gap), and the largest 1.9 eV. Counting unstable charges too, 27 of 424 states fell by over 0.1 eV. This record's values include no such further random structures.", "At a charge of −3, the stage with random starts replaced the search's earlier state, for a gain of under 0.5 eV. That earlier state didn't go on to any larger supercell or hybrid, where it could be the lower. ", "To scale any error here, 0.1 eV is 3.6% of this crystal's gap in HSE06. The tests and other runs of ours that the methods' notes cite mostly used earlier builds of the programs."], "on r²SCAN+rVV10": ["Aligned by the mean electrostatic potential, HSE06's valence-band top lies 0.29 eV below r²SCAN+rVV10's, and its conduction-band bottom 0.06 eV above r²SCAN+rVV10's, whose gap is 2.40 eV with the supercell's settings. Unless it is said below, a deep level stays put while those edges move, so its depth changes by that edge's shift.", "With r²SCAN+rVV10, VASP also relaxed the states that are stable or nearly so in a larger supercell, of 96 atoms whose images lie 15.8 Å apart, and corrected them likewise. That changed their energies by +0.06 eV at +2, +0.01 eV at +1, −0.02 eV at 0, +0.07 eV at −1, +0.02 eV at −2 and +0.19 eV at −3. The results include those changes, while the structures and the relaxation that follows a capture are the first cell's. Any other charge takes the change of the nearest one that was repeated. Counting from the valence-band top, the first cell alone gave (+2/+1) at 0.57 eV; (+1/0) at 1.02 eV; (0/−1) at 2.15 eV; (−1/−2) at 2.39 eV; (−2/−3) at 2.56 eV. A still larger cell might move (−2/−3) by up to as much again, either way.", "At a charge of +2, it has 4 Te at 2.26 Å, where Mg had 4 Te at 2.79 Å. At a charge of +1, with one unpaired electron and 86% of the atoms' spin on one C and four Te, it has 4 Te at 2.33 Å, where Mg had 4 Te at 2.79 Å. At a charge of 0, it has 4 Te at 2.45 Å, where Mg had 4 Te at 2.79 Å. At a charge of −1, with one unpaired electron and 76% of the atoms' spin on one C, it has 2 Te at 2.16 to 2.22 Å and 2 Mg at 2.29 to 2.45 Å, where Mg had 4 Te at 2.79 Å (of which 2 Te are now 3.50 to 4.55 Å away), and lies 2.0 Å off the site, and one Mg atom has moved 1.5 Å towards the defect's site. At a charge of −2, it has 2 Mg at 2.19 Å and 2 Te at 2.18 to 2.22 Å, where Mg had 4 Te at 2.79 Å (of which 2 Te are now 3.79 to 4.75 Å away), and lies 2.1 Å off the site, and one Mg atom has moved 1.7 Å towards the defect's site.", "At a charge of −4 it or the atoms near it can rearrange, but the best such structure that was found misses being stable by 0.63 eV where it comes nearest: it has 3 Mg at 2.05 to 2.12 Å and 1 Te at 2.16 Å, where Mg had 4 Te at 2.79 Å (of which 3 Te are now 4.02 to 5.30 Å away), and lies 2.9 Å off the site, and one Mg atom has moved 2.3 Å towards the defect's site.", "These energies put the crystal 1 meV per atom above its competing phases of other formulas, which is within the functional's error, so it is taken as level with them, which narrows the chemical potentials' range or fixes them.", "Of that relaxation, 0.09 eV is the correction for the cell's size, mostly for the ions' polarisation beyond it. The motion and its forces are only those within the cell. By the forces that set off that motion, the phonons' mean energy is 20 meV, and so the Huang–Rhys factor is 19. That makes the band 0.21 eV wide at half its height in the cold, and 0.34 eV at 300 K. The two states' parabolas cross 1.2 eV up, which is the classical barrier to capture without light. Any error in HSE06's gap passes into these energies. Stiff modes rule the phonons' mean energy, so the Huang–Rhys factor is a lower bound. In our tests of an earlier version of this method in GaN, emission peaks were 0.15 to 0.9 eV too low, or 4 to 26% of its gap.", "That near the conduction-band bottom, and at so high a charge, (−2/−3) may not lie in the gap at all, given the error of the correction for the cell's size.", "The size correction reaches 3.1 eV in the first supercell, so the energy at a charge of −3 and −4 is less sure. The level (−2/−3) lies inside r²SCAN's own conduction band, and would leave the gap if it moved with that edge to HSE06's. The charge −1 is stable by only 0.05 eV, which is within this method's error, so it may not be stable at all. Its structure at a charge of −3 isn't described here, and may differ by bonds that are broken or made. HSE06 often makes so wide a gap too narrow, by a few tenths of an eV or, in the widest, by over 2 eV, so levels may lie further from one edge or both than is given, and one just inside the true gap may be missed. The edges' error also passes into the formation energies of charged states, and of those with a shallow or localised carrier.", "The chemical potentials rest on energies at 0 K in r²SCAN+rVV10, by our DFT code, of the elements, the host and any competing phases, each relaxed within its symmetry and searched for lower magnetic states in small cells. Those phases were picked from lists of known and predicted crystals by earlier calculations and learned potentials' estimates, so one may have been missed. Unmeasured cells that seem to be only the host with a little of the guest weren't counted.", "At a charge of −1 and −2 it has moved so far that it is really an interstitial beside a vacancy."], "on HSE06": ["Our DFT code then relaxed the perfect cell and seven of the defect's structures in HSE06, on the same lattice but without dispersion forces. The perfect cell's atoms hardly moved. The valence-band top and the gap of 2.75 eV are HSE06's by our DFT code for the crystal's own cell, whose atoms were relaxed likewise, but on a k-mesh and with its symmetry kept. That hardly changed the gap.", "At each structure's end our DFT code searched for a lower electronic state, with the net spin free. The atoms were held in that search, so it can miss a state that is lower only once they have moved. For the states that count it found none more than 0.03 eV lower.", "With r²SCAN+rVV10, VASP also relaxed the states that are stable or nearly so in a larger supercell, of 96 atoms whose images lie 15.8 Å apart, and corrected them likewise. That changed their energies by +0.06 eV at +2, +0.01 eV at +1, −0.02 eV at 0, +0.07 eV at −1, +0.02 eV at −2 and +0.19 eV at −3. HSE06 wasn't run in that cell, and its energies at those charges are given the same changes. A still larger cell might move a level by up to as much again, either way. Any other charge takes the change of the nearest one that was repeated.", "As the Fermi level rises through the gap, the defect's charge goes from +2 to +1, then 0, then −1, then −2, then −3. (+2/+1) lies 0.70 eV above the valence-band top and 2.05 eV below the conduction-band bottom. (+1/0) lies 1.08 eV above the valence-band top and 1.67 eV below the conduction-band bottom. (0/−1) lies 2.09 eV above the valence-band top and 0.66 eV below the conduction-band bottom. (−1/−2) lies 2.36 eV above the valence-band top and 0.40 eV below the conduction-band bottom. (−2/−3) lies 2.74 eV above the valence-band top and 0.01 eV below the conduction-band bottom.", "Counting from the valence-band top, the study from r²SCAN+rVV10's energies, in the same gap, has (+2/+1) at 0.52 eV; (+1/0) at 1.00 eV; (0/−1) at 2.24 eV; (−1/−2) at 2.35 eV; (−2/−3) at 2.73 eV.", "At a charge of +2, it has 4 Te at 2.25 Å, where Mg had 4 Te at 2.79 Å. At a charge of +1, with one unpaired electron and 76% of the atoms' spin on four Te and one C, it has 4 Te at 2.33 Å, where Mg had 4 Te at 2.79 Å. At a charge of 0, it has 4 Te at 2.45 Å, where Mg had 4 Te at 2.79 Å. At a charge of −1, with one unpaired electron and 64% of the atoms' spin on one C, it has 2 Te at 2.15 Å and 1 Mg at 2.19 Å, where Mg had 4 Te at 2.79 Å (of which 2 Te are now 3.47 to 4.41 Å away), and lies 1.8 Å off the site, and one Mg atom has moved 1.6 Å towards the defect's site. At a charge of −2, it has 2 Mg at 2.18 Å and 2 Te at 2.19 to 2.21 Å, where Mg had 4 Te at 2.79 Å (of which 2 Te are now 3.79 to 4.74 Å away), and lies 2.1 Å off the site, and one Mg atom has moved 1.7 Å towards the defect's site.", "At a charge of −4 it can rearrange, but the best such structure that was found misses being stable by 0.59 eV where it comes nearest: it has 3 Mg at 2.05 to 2.12 Å and 1 Te at 2.16 Å, where Mg had 4 Te at 2.79 Å (of which 3 Te are now 4.03 to 5.26 Å away), and lies 2.9 Å off the site, and one Mg atom has moved 2.3 Å towards the defect's site.", "The defect's own relaxation in HSE06 gained 0.01 eV at +2, 0.00 eV at +1, 0.00 eV at 0, 0.11 eV at −1, 0.01 eV at −2, 0.01 eV at −3 and 0.01 eV at −4.", "At a charge of +1 the defect can capture an electron from the conduction-band bottom, which frees 1.67 eV. The atoms then move, by 3.5 amu^½ Å in mass-weighted distance, and give 0.34 eV to phonons, so the emission peaks at 1.33 eV. Of that relaxation, 0.09 eV is the correction for the cell's size, mostly for the ions' polarisation beyond it. The motion and its forces are only those within the cell. By the forces that set off that motion, the phonons' mean energy is 21 meV, and so the Huang–Rhys factor is 16. That makes the band 0.20 eV wide at half its height in the cold, and 0.32 eV at 300 K. The two states' parabolas cross 1.3 eV up, which is the classical barrier to capture without light. Any error in HSE06's gap passes into these energies. Stiff modes rule the phonons' mean energy, so the Huang–Rhys factor is a lower bound. This hybrid's light, as it's calculated here, wasn't checked against measurement.", "That near the conduction-band bottom, and at so high a charge, (−2/−3) may not lie in the gap at all, given the error of the correction for the cell's size.", "HSE06 often makes so wide a gap too narrow, by a few tenths of an eV or, in the widest, by over 2 eV, so levels may lie further from one edge or both than is given, and one just inside the true gap may be missed.", "At a charge of −2 it has moved so far that it is really an interstitial beside a vacancy."], "on DD-RSH-CAM": ["Our DFT code then relaxed the perfect cell and seven of the defect's structures in DD-RSH-CAM, on the same lattice but without dispersion forces. The perfect cell's atoms moved by up to 0.01 Å, which gained 0.00 eV, and the defect's structures were given the same moves beforehand. The valence-band top and the gap of 3.36 eV are DD-RSH-CAM's by our DFT code for the crystal's own cell, whose atoms were relaxed likewise, but on a k-mesh and with its symmetry kept. That narrowed the gap by 0.01 eV. DD-RSH-CAM's share of exact exchange falls from 100% at short range to 18% at long range, which is the inverse of the crystal's electronic permittivity, and is half way between at 0.4 Å.", "At each structure's end our DFT code searched for a lower electronic state, with the net spin free. The atoms were held in that search, so it can miss a state that is lower only once they have moved. For the states that count it found none more than 0.03 eV lower.", "With r²SCAN+rVV10, VASP also relaxed the states that are stable or nearly so in a larger supercell, of 96 atoms whose images lie 15.8 Å apart, and corrected them likewise. That changed their energies by +0.06 eV at +2, +0.01 eV at +1, −0.02 eV at 0, +0.07 eV at −1, +0.02 eV at −2 and +0.19 eV at −3. DD-RSH-CAM wasn't run in that cell, and its energies at those charges are given the same changes. A still larger cell might move a level by up to as much again, either way. Any other charge takes the change of the nearest one that was repeated.", "As the Fermi level rises through the gap, the defect's charge goes from +2 to +1, then 0, then −1, then −2, then −3. (+2/+1) lies 0.95 eV above the valence-band top and 2.41 eV below the conduction-band bottom. (+1/0) lies 1.35 eV above the valence-band top and 2.01 eV below the conduction-band bottom. (0/−1) lies 2.39 eV above the valence-band top and 0.97 eV below the conduction-band bottom. (−1/−2) lies 2.77 eV above the valence-band top and 0.59 eV below the conduction-band bottom. (−2/−3) lies 3.02 eV above the valence-band top and 0.34 eV below the conduction-band bottom.", "Counting from the valence-band top, the study from r²SCAN+rVV10's energies, in HSE06's gap of 2.8 eV, has (+2/+1) at 0.52 eV; (+1/0) at 1.00 eV; (0/−1) at 2.24 eV; (−1/−2) at 2.35 eV; (−2/−3) at 2.73 eV.", "At a charge of +2, it has 4 Te at 2.24 Å, where Mg had 4 Te at 2.78 Å. At a charge of +1, with one unpaired electron and 77% of the atoms' spin on four Te and one C, it has 4 Te at 2.33 Å, where Mg had 4 Te at 2.78 Å. At a charge of 0, it has 4 Te at 2.44 Å, where Mg had 4 Te at 2.78 Å. At a charge of −1, with one unpaired electron and 67% of the atoms' spin on one C, it has 2 Te at 2.15 Å and 1 Mg at 2.20 Å, where Mg had 4 Te at 2.78 Å (of which 2 Te are now 3.44 to 4.41 Å away), and lies 1.8 Å off the site, and one Mg atom has moved 1.5 Å towards the defect's site. At a charge of −2, it has 2 Mg at 2.18 Å and 2 Te at 2.18 to 2.21 Å, where Mg had 4 Te at 2.78 Å (of which 2 Te are now 3.79 to 4.76 Å away), and lies 2.1 Å off the site, and one Mg atom has moved 1.7 Å towards the defect's site.", "At a charge of −4 it can rearrange, but the best such structure that was found misses being stable by 0.45 eV where it comes nearest: it has 3 Mg at 2.05 to 2.11 Å and 1 Te at 2.16 Å, where Mg had 4 Te at 2.78 Å (of which 3 Te are now 4.04 to 5.28 Å away), and lies 2.9 Å off the site, and one Mg atom has moved 2.3 Å towards the defect's site.", "The defect's own relaxation in DD-RSH-CAM gained 0.02 eV at +2, 0.00 eV at +1, 0.00 eV at 0, 0.15 eV at −1, 0.01 eV at −2, 0.01 eV at −3 and 0.02 eV at −4.", "At a charge of +1 the defect can capture an electron from the conduction-band bottom, which frees 2.01 eV. The atoms then move, by 3.5 amu^½ Å in mass-weighted distance, and give 0.37 eV to phonons, so the emission peaks at 1.64 eV. Of that relaxation, 0.09 eV is the correction for the cell's size, mostly for the ions' polarisation beyond it. The motion and its forces are only those within the cell. By the forces that set off that motion, the phonons' mean energy is 22 meV, and so the Huang–Rhys factor is 17. That makes the band 0.21 eV wide at half its height in the cold, and 0.33 eV at 300 K. The two states' parabolas cross 1.8 eV up, which is the classical barrier to capture without light. Any error in DD-RSH-CAM's gap passes into these energies. Stiff modes rule the phonons' mean energy, so the Huang–Rhys factor is a lower bound. This hybrid's light, as it's calculated here, wasn't checked against measurement.", "At a charge of −2 it has moved so far that it is really an interstitial beside a vacancy."]}, "run_times": ["HSE06 single point, with a search for lower states, in our DFT code, 2 runs (48 atoms): 389 to 701 s each on 8 vCPUs (Intel Xeon).", "HSE06 relaxation, with a search for lower states, in our DFT code, 9 runs (48 atoms): 281 to 1,414 s each on 8 vCPUs (AMD EPYC, Intel Xeon).", "HSE06 band edges of the host in our DFT code, 2 runs (8 atoms): 9 to 14 s each on 16 vCPUs (AMD EPYC).", "HSE06 relaxation of the host's own cell in our DFT code (8 atoms): 12 s on 8 vCPUs (Intel Xeon).", "DD-RSH-CAM single point, with a search for lower states, in our DFT code, 2 runs (48 atoms): 563 to 725 s each on 8 vCPUs (Intel Xeon).", "DD-RSH-CAM relaxation, with a search for lower states, in our DFT code, 9 runs (48 atoms): 453 to 3,021 s each on 8 vCPUs (AMD EPYC, Intel Xeon).", "DD-RSH-CAM band edges of the host in our DFT code, 2 runs (8 atoms): 14 to 17 s each on 16 vCPUs (AMD EPYC).", "DD-RSH-CAM relaxation of the host's own cell in our DFT code (8 atoms): 51 s on 8 vCPUs (Intel Xeon).", "HSE06 single point of a reference in our DFT code, 2 runs (2 to 4 atoms): 15 to 16 s each on 8 vCPUs (AMD EPYC).", "r²SCAN+rVV10 single point, with a search for lower states, in our DFT code, 7 runs (48 atoms): 72 to 419 s each on 8 vCPUs (AMD EPYC, Intel Xeon).", "r²SCAN+rVV10 single point of a reference in our DFT code, 2 runs (2 to 4 atoms): 4 s each on 8 vCPUs (AMD EPYC).", "G₀W₀ of the host in our DFT code (8 atoms): 9 s on 16 vCPUs (AMD EPYC).", "G₀W₀ of a doped supercell in our DFT code, 3 runs (48 atoms): 186 to 398 s each on 16 vCPUs (AMD EPYC, Intel Xeon)."]}